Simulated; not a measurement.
{"formula": "Ni3Pb2Se2", "space_group": "R-3m", "property": "a calculation that gave no result", "of": {"calculation": "magnetocrystalline anisotropy", "settings": {"functional": "r2SCAN", "self-consistent": false}}, "method": {"name": "magnetocrystalline anisotropy, for the crystal as relaxed in r²SCAN", "program": "dft"}, "caution": "The crystal's structure or ground state is in some doubt; see the notes after the results.", "structure": {"cell": {"a": 5.657, "c": 14.326}, "sites": [["Ni", "9d", 0.5, 0, 0.5], ["Pb", "3a", 0, 0, 0], ["Pb", "3b", 0, 0, 0.5], ["Se", "6c", 0, 0, 0.2782]], "relaxed_in": "r²SCAN", "starting_structure": "a measured one from the Crystallography Open Database"}, "ground_state": {"method": "r²SCAN", "program": "dft", "energy_above_hull_meV_per_atom": 115, "magnetic_order": "ferromagnetic", "kind_of_order_is_decided_in_this_method": false}, "notes_on_the_results": {"notes": ["The anisotropy is not settled, since in r²SCAN the moments shrink to 0.09 μB or less, from 0.11 in the ground state.", "The remaining notes are on the crystal's structure and ground state.", "The magnetic order is undecided, since the lowest states are too close to rank with confidence. DFT often gives a metal weak moments that the real one lacks, so this one's may not be real.", "The moments vanish in a run with spin–orbit coupling, so the magnetic order that is given may exist only without it."]}, "run_times": {"this_calculation": ["r²SCAN single point with force-theorem magnetic anisotropy (7 atoms, 7×7×7 k-mesh, spin-polarised): 76 s on 4 vCPUs (AMD EPYC)."]}}